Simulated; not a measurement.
{"fragment": "MoCl", "formula": "MoCl", "covered_by": "C*, 6 in the cell, or 5.3 a nm²", "face": "Mo(110)", "about": "Part of a network of reactions for the thermal atomic layer deposition of Mo on itself. The slab was cut from the crystal at rev-vdW-DF2's lattice (a = 3.149 Å), and is 6.7 Å thick, with its lowest 50% of atoms held. In rev-vdW-DF2's tests of this slab with Cl, CO and an adatom, a finer k-mesh than the energies' moved an energy of adsorption by up to 0.03 eV (1.5%), a wider cell (where the site was the same) by 0.02 eV (0.8%), and more held layers by 0.02 eV (0.9%), where the percentages are of those energies' mean size. ", "method": "Plane-wave PAW DFT in our DFT code. rev-vdW-DF2 made the structures and vibrations, from starts that learned potentials proposed, and r²SCAN+rVV10, optB88-vdW and RPBE are single points on those structures. optB88-vdW is close kin to rev-vdW-DF2, so their agreement shows little. RPBE has no dispersion, so it binds large fragments too weakly, to the slab and to each other. A star marks what is adsorbed. Energies are electronic, with no zero-point energy unless they say so. PET-MAD ran with D3 dispersion. The slab is Mo64, with its lowest 32 atoms held, in a cell of 1.12 nm² by 22.5 Å, with a dipole correction. Its k-mesh is 2×2 shifted for structures and 3×3 for energies, which are extrapolated from a Gaussian smearing of 0.2 eV. Each energy had a search for lower electronic states. rev-vdW-DF2's also tested for a magnet, and the other methods have spin only where it found one. In a bond or a structure the slab's atoms are marked (s) and the layer's (l), and z is from the slab's highest atom under the layer alone. Atoms count as bonded within 1.22 times the sum of their covalent radii plus 0.1 Å, and hollows of different stacking aren't told apart. Wavenumbers are with the slab held still, so by the reduced mass the stretch of a bond to one of its atoms is too low, by up to about half where that atom is much the lighter. The layer is held still too, so the stretch of a heavy atom's bond to one of its light atoms can be several times too low. The layer's copies are spectators, and whatever the equation names is added to them. Every structure has that same count, which stay whole on the slab but are arranged anew, and its energy is taken against the layer alone, as its own search arranged it, which needn't be the lowest way. What is added can squeeze the spectators into the rest of a small cell, which can cost more than on a wide face at this coverage. Only a metal atom that is added, bare or in a complex, may bond to spectators, and not if one of its ligands is their like. Any other bond to one counts as another species, and so as another step. Whether such a layer would form, or last at a process's temperature, isn't tested here.", "the_layer_alone_in_rev-vdW-DF2": {"copies_by_their_bonds": {"C to 5 Mo": 3, "C to 4 Mo": 2, "C to 3 Mo": 1}}, "known_errors": ["Against 9 binding energies of H, O and small molecules on Ru, Rh and Ir, derived from measurements, the mean absolute error was 0.33 eV (29% of the mean size) in rev-vdW-DF2, 0.49 (43%) in r²SCAN+rVV10, 0.33 (29%) in optB88-vdW and 0.29 (25%) in RPBE. In rev-vdW-DF2, all of them were too strong. RPBE's error is mostly that of NH₃ and two alkanes, which it binds too weakly or not at all. In rev-vdW-DF2, 7 differences between them of over 0.2 eV (0.61 on average) were 25% off, and 100% had the right sign. So rev-vdW-DF2 missed our pass mark (0.2 eV and 25%, with differences under 50% off and 85% right in sign). Trends between faces are barely tested. No measured case had a halogen, a precursor or a large ligand, or was on Mo or a compound.", "In all 26 whole reactions that were checked against tabulated enthalpies (of metal halides, carbonyls and RuO₄), all four methods put the way from the gaseous precursor to the film too far uphill, by a mean 1.6 to 1.9 eV a molecule (47% to 57% of the mean size). Their spread doesn't show this error, and how it's shared among the steps is unknown.", "That check is of clean faces. Among spectators only two values were checked, water's binding among O on Ru and CO's barrier to burning among O on Rh (with 0.44 of a layer, against the measured 0.5), and the mean absolute error was 0.18 eV (20% of the mean size) in rev-vdW-DF2, 0.33 (37%) in r²SCAN+rVV10, 0.18 (21%) in optB88-vdW and 0.27 (30%) in RPBE. These are too few for a pass.", "A lower arrangement may exist. A fragment that is no step's reactant has seldom had such a start.", "Of 161 random states and tops on covered faces, a search twice as long from another seed found one lower by over 0.1 eV for 29 (18%), by 1.12 eV at most, and only a higher one for 25. It found one for 1 of the 2 that had none.", "In 14 random cases with no spin in the narrower cells, VASP's r²SCAN+rVV10 gave the saddles' heights over their two ends within 0.008 eV of this program's on average (1.0% of their mean size), and 0.04 eV at worst."], "search": "The learned potential PET-MAD relaxed 56 starts, and then 64 changes to the lowest. One more had DFT's state on the clean face, held while the spectators settled. Some were set aside, as it broke up (4 starts). Another learned potential relaxed the lowest again. DFT relaxed 5 of the proposed structures.", "reaction": "Mo(solid) + HCl(g) → MoCl* + 0.5 H2(g)", "its_energy_eV": {"covered": {"rev-vdW-DF2": -1.87, "r²SCAN+rVV10": -1.91, "optB88-vdW": -2.05, "RPBE": -1.77, "range": "0.28 eV, 15% of their mean size (0.18 eV without RPBE)", "signs": "agree"}, "clean": {"rev-vdW-DF2": -0.73, "r²SCAN+rVV10": -0.8, "optB88-vdW": -0.87, "RPBE": -0.45}}, "rise_from_the_clean_face_eV": {"rev-vdW-DF2": -1.14, "r²SCAN+rVV10": -1.1, "optB88-vdW": -1.19, "RPBE": -1.32, "range": "0.22 eV, 19% of their mean size (0.09 eV without RPBE)", "signs": "agree"}, "in_rev-vdW-DF2": {"bonded": "Mo to 4 Mo; Cl to 1 Mo; Mo to a spectator's C (×2)", "bonded_on_the_clean_face": "Mo to 4 Mo; Cl to 1 Mo", "bonds_to_the_slab_Å": {"Mo1–Mo(s)": [2.6, 2.71, 2.84, 2.86], "Cl2–Mo(s)": [2.4]}, "own_bonds_Å": {"Mo1–Cl2": 2.49}, "bader_charge_e": 0.4, "bader_charges_e": {"Mo1": 0.98, "Cl2": -0.58}, "work_function_eV": {"the_layer_alone": 5.18, "with_it": 4.79}, "wavenumbers_cm-1": "71 149 177 230 252 317", "to_the_nearest_spectators_Å": ["Mo1–C(l) 1.95", "Mo1–C(l) 1.99", "Mo1–C(l) 4.56"], "structure_Å": "Mo1 0.00 0.00 1.94; Cl2 -1.58 1.48 3.17; Mo(s) -1.10 -0.79 -0.28; Mo(s) -1.93 1.75 0.81; Mo(s) 1.74 -1.20 0.01; Mo(s) 0.47 1.59 -0.21; C(l) 1.73 0.56 1.25; C(l) 0.07 -1.85 1.21; C(l) 3.42 -2.39 0.09"}, "notes_on_the_results": {"doubts": ["MoCl*, with the layer, moves an atom of the slab by about 1.07 Å, so it doesn't simply lie on the face as that was cut."]}, "run_times": ["a search for a fragment's layers with the learned potential PET-MAD (82 atoms): 2,179 s on 16 vCPUs (AMD EPYC).", "anneals by molecular dynamics, and relaxations with a learned potential, and not DFT (70 atoms): 123 s on one shared H100.", "relaxations with a learned potential, and not DFT, 2 runs (70 to 72 atoms): 2 s each on one shared H100.", "rev-vdW-DF2 relaxation of a slab in our DFT code, 10 runs (70 to 72 atoms): 46 to 775 s each on 16 vCPUs (AMD EPYC, Intel Xeon).", "rev-vdW-DF2 single point on a slab in our DFT code, with a search for lower electronic states, 3 runs (70 to 72 atoms): 41 to 397 s each on 16 vCPUs (AMD EPYC, Intel Xeon).", "a search for a fragment's poses with the learned potential PET-MAD (66 atoms): 80 s on 16 vCPUs (AMD EPYC).", "a search for a fragment's poses among spectators with the learned potential PET-MAD (72 atoms): 274 s on 16 vCPUs (AMD EPYC).", "a search for spectators' places around a held fragment with the learned potential PET-MAD (72 atoms): 204 s on 16 vCPUs (AMD EPYC).", "r²SCAN+rVV10 single point on a slab in our DFT code, with a search for lower electronic states, 2 runs (70 to 72 atoms): 121 to 268 s each on 16 vCPUs (AMD EPYC, Intel Xeon).", "optB88-vdW single point on a slab in our DFT code, with a search for lower electronic states, 2 runs (70 to 72 atoms): 43 to 54 s each on 16 vCPUs (AMD EPYC).", "RPBE single point on a slab in our DFT code, with a search for lower electronic states, 2 runs (70 to 72 atoms): 31 to 39 s each on 16 vCPUs (AMD EPYC).", "rev-vdW-DF2 force constants of an adsorbate by finite differences in our DFT code (72 atoms): 537 s on 16 vCPUs (Intel Xeon)."]}